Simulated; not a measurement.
{"formula": "Mo3Pt", "space_group": "Pm-3n", "property": "phonon-limited electrical resistivity", "method": {"name": "An attempt at harmonic phonons and their coupling to the electrons by linear response in r²SCAN, without spin–orbit coupling", "program": "dft", "known_error": "In our tests, several metals that have been made had an imaginary phonon in PBEsol, and of the 48 that didn't, three had one in r²SCAN."}, "caution": "The crystal's structure or ground state is in some doubt; see the notes after the results.", "values": {"resistivity_300K_microohm_cm": null}, "structure": {"cell": {"a": 4.985}, "sites": [["Mo", "6c", 0.25, 0, 0.5], ["Pt", "2a", 0, 0, 0]], "relaxed_in": "r²SCAN", "starting_structure": "a calculated one from the Materials Project"}, "ground_state": {"method": "r²SCAN", "program": "dft", "energy_above_hull_meV_per_atom": 70, "magnetic_order": "none"}, "notes_on_the_results": {"notes": ["No value is given. In r²SCAN it has an imaginary harmonic phonon, of 3.4i meV at q = (0.33, 0.33, 0) in the reciprocal axes of the cell that is given. The crystal may distort, or be held by its atoms' own motion, or the functional may be wrong. A mode this small can also come from too few k-points. In that phonon, Mo has 76% of the atoms' mean square displacement and Pt 24%. Of the mean square motion between Mo and its nearest neighbours (Mo), nearly all is across the bonds. Spin–orbit coupling is left out, which may matter with Pt.", "The remaining notes are on the crystal's structure and ground state.", "Learned potentials relaxed some other structures of this formula and put them higher, and DFT didn't calculate them, so one may still be lower."]}, "run_times": {"this_property": ["r²SCAN single point, 2 runs (8 atoms): 5 s (5×5×5 k-mesh) and 16 s (686 k-points) on 4 vCPUs (Intel Xeon Platinum 8175M).", "r²SCAN relaxation (8 atoms, 500 k-points, 4 steps): 19 s on 4 vCPUs (Intel Xeon Platinum 8124M).", "r²SCAN DFPT electron–phonon coupling with its ground state, Boltzmann resistivity and Eliashberg equations, stopped early after an imaginary phonon (8 atoms, 6×6×6 k-mesh, 3×3×3 q-mesh): 2.0 min on 60 vCPUs (AMD EPYC).", "Together these used 2.1 vCPU-hours."]}}